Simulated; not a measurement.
{"formula": "Li2CuP4O12", "space_group": "P-1", "property": "a calculation that gave no result", "of": {"calculation": "magnetocrystalline anisotropy", "settings": {"functional": "r2SCAN", "self-consistent": false}}, "method": {"name": "magnetocrystalline anisotropy, for the crystal as relaxed in r²SCAN+U (U = 3 eV on Cu)", "program": "dft"}, "notes": ["The remaining notes are on the crystal's structure and ground state.", "In our tests on ten oxides and oxychlorides of divalent Cu, the gap in r²SCAN with a U missed measured ones by 0.4 eV on average, and was from 1.0 too narrow to 0.4 too wide.", "r²SCAN+U can choose the wrong magnetic order, or give one to a crystal that really has none."], "caution": "The crystal's structure or ground state is in some doubt; see the notes after the results.", "structure": {"cell": {"a": 5.173, "b": 6.907, "c": 7.049, "alpha": 107.78, "beta": 94.54, "gamma": 107.15}, "sites": [["Li", "2i", 0.3427, 0.2766, 0.4336], ["Cu", "1a", 0, 0, 0], ["P", "2i", 0.1349, 0.5777, 0.7706], ["P", "2i", 0.3322, 0.7916, 0.2068], ["O", "2i", 0.0345, 0.2742, 0.2014], ["O", "2i", 0.0586, 0.661, 0.2643], ["O", "2i", 0.2811, 0.9913, 0.1898], ["O", "2i", 0.3018, 0.5623, 0.6099], ["O", "2i", 0.3307, 0.6396, 0.983], ["O", "2i", 0.4169, 0.1777, 0.6586]], "relaxed_in": "r²SCAN+U (U = 3 eV on Cu)", "starting_structure": "a calculated one from the Alexandria database"}, "ground_state": {"method": "r²SCAN+U", "program": "dft", "energy_above_hull_meV_per_atom": 12, "magnetic_order": "ferromagnetic", "kind_of_order_is_decided_in_this_method": false}, "notes_on_the_results": {"notes": ["The anisotropy is not settled, since second variation couldn't be solved, and self-consistent runs alone aren't made for an order of so low a symmetry. The finest k-mesh has 48 points, with a smearing of 0.05 eV.", "The remaining notes are on the crystal's structure and ground state.", "The magnetic order is undecided, since the lowest states are too close to rank with confidence.", "The gap depends on the order: in r²SCAN+U and on the same k-points, another state, with opposed spins and no net moment, has a gap that is 0.07 eV wider."]}, "run_times": {"this_calculation": ["r²SCAN single point with force-theorem magnetic anisotropy, stopped by an error (19 atoms, 48 k-points, spin-polarised): 32 s on 16 vCPUs (Intel Xeon).", "r²SCAN single point (19 atoms, 48 k-points, spin-polarised): 17 s on 16 vCPUs (Intel Xeon).", "pymatgen, Ewald sums of magnetic dipoles: 1 s on 4 vCPUs (AMD EPYC).", "Together these used 13 vCPU-minutes."]}}